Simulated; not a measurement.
{"formula": "GdYCu2O2S2", "space_group": "P4mm", "property": "Mössbauer parameters", "of": {"nucleus": "155Gd"}, "method": {"name": "r²SCAN", "program": "dft", "known_error": "In our tests its isomer shifts missed 17 measured ones by 0.02 mm/s on average, of a range of 0.7."}, "notes": ["The parameters are for atoms at rest. Velocities are for the γ ray of 86.5 keV. The coupling is eQVzz, for the ground level's tabulated quadrupole moment Q of +1270 mb (Stone, IAEA, INDC(NDS)-0833, 2021).", "The isomer shift is against a source in SmPd₃, from the density at the nucleus by a straight line that is fitted to the measured shifts of 17 sites. Thirteen of those sites are in closely related silicides, and none is in an oxide. In our tests on three metals, Vzz was 0.4 to 1.6 times the measured one.", "Spin–orbit coupling is left out, which can move the gradients at and beside Gd. In our tests it moved some heavy elements' by next to nothing, and Bi's in Bi₂Se₃ by over half.", "The gradients are those of the magnetic state, whose order, uneven filling of the orbitals or slight distortion can give a site a gradient or an asymmetry that the structure's symmetry forbids.", "The remaining notes are on the crystal's structure and ground state.", "The gap in r²SCAN is typically 20 to 30% too narrow, by our tests.", "r²SCAN can choose the wrong magnetic order, or give one to a crystal that really has none."], "values": {"sites": {"Gd": {"isomer_shift_mm_per_s": 0.51, "quadrupole_coupling_mm_per_s": 4.87, "Vzz_1e21_V_per_m2": 11.1, "asymmetry": 0, "Vzz_axis": "along c"}}}, "structure": {"cell": {"a": 3.826, "c": 8.363}, "sites": [["Gd", "1a", 0, 0, 0], ["Y", "1b", 0.5, 0.5, 0.2774], ["Cu", "2c", 0.5, 0, 0.6394], ["O", "2c", 0.5, 0, 0.1428], ["S", "1a", 0, 0, 0.468], ["S", "1b", 0.5, 0.5, 0.8123]], "relaxed_in": "r²SCAN", "starting_structure": "a calculated one from the Open Quantum Materials Database"}, "ground_state": {"method": "r²SCAN", "program": "dft", "energy_above_hull_meV_per_atom": 27, "magnetic_order": "antiferromagnetic"}, "notes_on_the_results": {"notes": ["No hyperfine field is given, since in our tests at Eu and Gd its contact part was 3 to 8 times the whole measured field."]}, "run_times": {"this_property": ["r²SCAN single point with electric field gradients (16 atoms, 150 k-points, spin-polarised): 88 s on 4 vCPUs (Intel Xeon)."]}}